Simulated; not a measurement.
{"formula": "TiNb2O7", "space_group": "Cm", "property": "Bader charges", "method": {"name": "r²SCAN, with Bader's analysis of the density", "program": "our DFT code", "known_error": "In our tests on over 100 crystals, our DFT code's and VASP's mean charges of an element differed by 0.01 e in the median, and by about 0.3 e at most, in perchlorates, where our DFT code's match a calculation with all the electrons."}, "notes": ["Sites are numbered by element in the order of the structure's list, and are given only where an element's atoms differ by 0.05 e or more.", "A Bader charge is not an oxidation state: in a salt it's usually smaller, and in an alloy it also counts how the atoms share the space.", "Our own script averages the atoms' charges, and gives any maximum of the density on a bond between two like atoms of a non-metal or metalloid to those atoms.", "The remaining notes are on the crystal's structure and ground state.", "The gap in r²SCAN is typically 20 to 30% too narrow, by our tests."], "structure": {"cell": {"a": 20.367, "b": 3.803, "c": 11.987, "beta": 120.18}, "sites": [["Ti", "2a", 0, 0, 0], ["Ti", "2a", 0.1025, 0, 0.3494], ["Ti", "2a", 0.5156, 0, 0.6178], ["Nb", "2a", 0.6212, 0, 0.9738], ["Nb", "2a", 0.6968, 0, 0.6156], ["Nb", "2a", 0.7304, 0, 0.3474], ["Nb", "2a", 0.8146, 0, 0.9865], ["Nb", "2a", 0.891, 0, 0.6313], ["Nb", "2a", 0.9228, 0, 0.3564], ["O", "2a", 0.0191, 0, 0.3706], ["O", "2a", 0.0592, 0, 0.1827], ["O", "2a", 0.1006, 0, 0.9844], ["O", "2a", 0.183, 0, 0.5665], ["O", "2a", 0.2128, 0, 0.3654], ["O", "2a", 0.3063, 0, 0.9855], ["O", "2a", 0.407, 0, 0.6091], ["O", "2a", 0.4367, 0, 0.4081], ["O", "2a", 0.5197, 0, 0.9919], ["O", "2a", 0.559, 0, 0.788], ["O", "2a", 0.5995, 0, 0.6016], ["O", "2a", 0.6366, 0, 0.3892], ["O", "2a", 0.6843, 0, 0.175], ["O", "2a", 0.7097, 0, 0.9732], ["O", "2a", 0.7594, 0, 0.7883], ["O", "2a", 0.7855, 0, 0.5713], ["O", "2a", 0.8345, 0, 0.4027], ["O", "2a", 0.8605, 0, 0.184], ["O", "2a", 0.9106, 0, 1.0006], ["O", "2a", 0.9366, 0, 0.802], ["O", "2a", 0.9831, 0, 0.5844]], "relaxed_in": "r²SCAN", "starting_structure": "a calculated one from the Alexandria database"}, "values": {"mean_charges_e": {"Ti": 2.35, "Nb": 2.89, "O": -1.16}, "charges_of_unlike_sites_e": {"Ti1": 2.39, "Ti2": 2.32, "Ti3": 2.34, "Nb1": 2.92, "Nb2": 2.88, "Nb3": 2.85, "Nb4": 2.96, "Nb5": 2.83, "Nb6": 2.88, "O1": -1.12, "O2": -1.06, "O3": -1.21, "O4": -1.21, "O5": -1.23, "O6": -1.12, "O7": -1.23, "O8": -1.22, "O9": -1.2, "O10": -1.1, "O11": -1.11, "O12": -1.28, "O13": -1.1, "O14": -1.1, "O15": -1.11, "O16": -1.23, "O17": -1.22, "O18": -1.1, "O19": -1.09, "O20": -1.06, "O21": -1.28}, "mean_basin_volumes_Å3": {"Ti": 7.1, "Nb": 9.4, "O": 14.9}}, "ground_state": {"method": "r²SCAN", "program": "our DFT code", "energy_above_hull_meV_per_atom": 8, "magnetic_order": "none"}, "notes_on_the_results": {"notes": ["The basins leave out 2% of the cell, where the density is under 0.001 electrons per bohr³."]}, "run_times": {"this_property": ["Our DFT code, r²SCAN single point with Bader charges (30 atoms, 120 k-points): 36 s on 16 vCPUs (AMD EPYC)."]}}